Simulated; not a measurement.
{"material": "VNi₂Ga on InGaAs₂(001)", "family": "metallic compounds on III–V and II–VI semiconductors", "design": {"semiconductor": "InGaAs2", "face": "(001)", "contact": "VNi2Ga"}, "name": "VNi₂Ga on InGaAs₂(001)", "semiconductor": "InGaAs2", "semiconductor_face": "(001)", "contact": "VNi2Ga", "contact_structure": "relaxed from COD 1522462", "contact_space_group": "Fm-3m", "spin": "none, so any magnetic order is left out", "terminating_element": null, "segregated_element": null, "method": "Periodic cells of alternating semiconductor and contact, each with two interfaces and its own orientation of the contact, which takes the strain. The learned potential PET-MAD chose each cell's endings and arrangement. Our DFT code then relaxed all but the semiconductor's middle in r²SCAN (PAW, 480 eV). A barrier joins r²SCAN's Fermi level to the bulk's HSE06 band edges through the electrostatic potential in that middle, with spin–orbit coupling in the valence edge. It and the interface energy are means of the cell's two interfaces. The interface energy is against the bulk semiconductor and the strained contact, whose strain energy is the learned potential's, at the chemical potentials given, which are in the middle of any range that is left free, and against the pure element for any added atoms. That with no reservoir has each cell at the potentials that favour it least, of those that the two crystals allow with the difference between the two mixed elements held as given. A relaxation has settled once its forces are under 0.12 eV/Å and the next step promises under 0.03 eV, or once they are under 0.35 eV/Å and two steps have gained under 0.03 eV.", "check_against_measurements": {"summary": "This method failed its comparison with measurements on such contacts. Against 47 published barriers of cleanly laid contacts on III–V crystals, nearly all pure metals and two on an antimony-covered face, it was 0.30 eV off (root mean square), and 0.19 eV too low on average. The difference between two contacts on one crystal was 0.22 eV off, which is worse than the 0.17 eV of predicting none, though the difference between two semiconductors under one metal did beat that. These compounds, the ordered alloys and interface energies are unchecked. So these values are this method's, and aren't known to be a real contact's.", "properties": {}}, "notes": ["with one cell, the barrier is that of the arrangement found, and another search could give a different one", "arsenic's chemical potential is against its layers as r²SCAN relaxed them, which lie much further apart than in grey arsenic", "every interface is clean and at 0 K; the search lets the outer 3 to 4 Å of each crystal mix, which for a reactive metal can take up most or all of the contact, as that may be only 11 Å thick", "the search is short and can miss the lowest arrangement, and the barriers have no image lowering or band bending", "the k-mesh is shifted to leave out the zone's centre, so states at a band's very edge aren't sampled; a negative barrier means that the Fermi level lies in the band, and its size is rough", "VASP supplied the band edges' small steps from the k-mesh to the true extrema, and the spin–orbit shift", "the two mixed elements' chemical potentials differ as the energies of formation of InAs and GaAs do, or as nearly as the contact allows", "InGaAs₂ is an ordered crystal, which stands for the alloy with equal parts"], "caution": "Some of these results are doubtful; see the notes after them.", "electron_barrier_eV": -0.45, "hole_barrier_eV": 0.97, "hse06_band_gap_eV": 0.52, "interface_energy_J_per_m2": 0.38, "interface_energy_with_no_reservoir_J_per_m2": 0.89, "values_are": "means over the cells", "cells_without_a_result": 0, "barrier_standard_error_eV": 0.14, "barrier_standard_error_is": "from the 0.14 eV by which such a contact's cells usually scatter", "chemical_potentials_against_the_elements_eV": {"In": -0.36, "Ga": -0.49, "As": -0.36, "V": -0.36, "Ni": -0.18}, "cells": [{"contact_face": "(100)", "contact_strains_percent": [2.3, 2.3], "area_angstrom2": 69.0, "formula": "As36Ga32In16Ni40V16", "electron_barrier_eV": -0.45, "hole_barrier_eV": 0.97, "interface_energy_J_per_m2": 0.38, "rough_electron_barriers_at_the_semiconductors_upper_and_lower_faces_from_the_field_in_its_middle_eV": [-0.39, -0.51], "k_mesh": [4, 4, 1], "largest_force_eV_per_angstrom": 0.04, "relaxation_settled": true, "thickest_mixed_layer_angstrom": 0.0, "contact_atoms": 72, "contact_atoms_over_3.6_angstrom_from_the_semiconductors": 48, "structure_from_the_learned_potential": {"lattice_angstrom": [[8.308, 0.0, 0.0], [0.0, 8.308, 0.0], [-2.073, 2.066, 37.272]], "species": ["Ni", "Ni", "Ni", "Ni", "Ni", "Ni", "Ni", "Ni", "V", "V", "V", "V", "Ga", "Ga", "Ga", "Ga", "Ni", "Ni", "Ni", "Ni", "Ni", "Ni", "Ni", "Ni", "As", "As", "As", "As", "In", "In", "In", "In", "As", "As", "As", "As", "Ga", "Ga", "Ga", "Ga", "As", "As", "As", "As", "In", "In", "In", "In", "As", "As", "As", "As", "Ga", "Ga", "Ga", "Ga", "As", "As", "As", "As", "In", "In", "In", "In", "As", "As", "As", "As", "Ga", "Ga", "Ga", "Ga", "As", "As", "As", "As", "In", "In", "In", "In", "As", "As", "As", "As", "Ga", "Ga", "Ga", "Ga", "As", "As", "As", "As", "Ni", "Ni", "Ni", "Ni", "Ni", "Ni", "Ni", "Ni", "Ga", "Ga", "Ga", "Ga", "V", "V", "V", "V", "Ni", "Ni", "Ni", "Ni", "Ni", "Ni", "Ni", "Ni", "Ga", "Ga", "Ga", "Ga", "V", "V", "V", "V", "Ni", "Ni", "Ni", "Ni", "Ni", "Ni", "Ni", "Ni", "Ga", "Ga", "Ga", "Ga", "V", "V", "V", "V"], "cartesian_positions_angstrom": [[4.149, 4.15, -15.88], [4.15, 8.307, -15.88], [8.304, 4.152, -15.88], [8.305, 8.303, -15.88], [2.079, 2.072, -15.882], [6.23, 6.226, -15.882], [2.073, 6.226, -15.879], [6.23, 2.072, -15.879], [2.07, 4.15, -14.507], [6.224, 4.152, -14.506], [2.07, 8.306, -14.506], [6.224, 8.304, -14.507], [4.154, 6.227, -14.483], [0.002, 2.073, -14.483], [4.153, 2.073, -14.479], [8.305, 6.227, -14.479], [4.144, 8.302, -13.214], [8.298, 8.305, -13.214], [4.142, 4.151, -13.214], [8.297, 4.148, -13.214], [6.238, 2.078, -13.184], [2.081, 6.233, -13.184], [6.232, 6.233, -13.176], [2.08, 2.079, -13.176], [2.067, 8.309, -11.94], [6.22, 4.155, -11.94], [2.066, 4.159, -11.94], [6.221, 0.005, -11.94], [6.239, 6.235, -10.237], [2.085, 2.081, -10.237], [2.085, 6.235, -10.233], [6.238, 2.081, -10.233], [4.162, 6.238, -8.664], [4.159, 2.084, -8.664], [8.316, 2.084, -8.664], [8.313, 6.238, -8.664], [0.003, 0.007, -7.282], [8.312, 4.161, -7.282], [4.158, 0.007, -7.282], [4.158, 4.161, -7.282], [6.235, 8.309, -5.933], [6.235, 4.154, -5.933], [2.081, 0.0, -5.933], [2.081, 4.155, -5.933], [6.231, 6.231, -4.323], [6.231, 2.077, -4.323], [2.077, 6.231, -4.323], [2.077, 2.077, -4.323], [0.0, 6.231, -2.726], [8.308, 2.077, -2.726], [4.154, 6.231, -2.726], [4.154, 2.077, -2.726], [0.0, 0.0, -1.363], [8.308, 4.154, -1.363], [4.154, 0.0, -1.363], [4.154, 4.154, -1.363], [6.231, 8.308, 0.0], [6.231, 4.154, 0.0], [2.077, 0.0, 0.0], [2.077, 4.154, 0.0], [6.231, 6.231, 1.597], [6.231, 2.077, 1.597], [2.077, 6.231, 1.597], [2.077, 2.077, 1.597], [0.0, 6.231, 3.195], [8.308, 2.077, 3.195], [4.154, 6.231, 3.195], [4.154, 2.077, 3.195], [0.0, 0.0, 4.557], [8.308, 4.154, 4.557], [4.154, 0.0, 4.557], [4.154, 4.154, 4.557], [6.231, 8.303, 5.934], [6.231, 4.149, 5.934], [2.077, -0.005, 5.934], [2.077, 4.149, 5.934], [6.228, 6.226, 7.516], [2.074, 6.226, 7.516], [6.228, 2.072, 7.516], [2.073, 2.072, 7.516], [4.151, 6.218, 9.126], [8.305, 6.218, 9.126], [4.151, 2.064, 9.126], [8.305, 2.064, 9.126], [4.152, 8.295, 10.45], [4.152, 4.14, 10.45], [-0.002, 4.141, 10.45], [8.306, 8.294, 10.451], [6.228, 4.136, 11.906], [2.073, 4.138, 11.906], [2.074, 8.292, 11.907], [6.227, 8.29, 11.907], [8.306, 8.295, 13.135], [8.306, 4.129, 13.136], [4.152, 4.139, 13.135], [4.151, 8.282, 13.137], [2.08, 6.217, 13.185], [6.237, 2.062, 13.185], [6.224, 6.215, 13.185], [2.074, 2.063, 13.185], [8.304, 6.211, 14.438], [4.153, 2.056, 14.439], [4.15, 6.21, 14.452], [8.307, 2.056, 14.452], [2.075, 4.139, 14.469], [6.229, 4.138, 14.469], [2.074, 8.294, 14.469], [6.229, 8.293, 14.469], [4.157, 8.293, 15.836], [0.003, 8.283, 15.836], [0.004, 4.14, 15.836], [4.158, 4.128, 15.837], [6.229, 6.215, 15.846], [2.079, 2.062, 15.846], [2.064, 6.216, 15.846], [6.223, 2.061, 15.846], [6.233, 8.292, 17.228], [6.234, 4.138, 17.227], [2.079, 8.292, 17.227], [2.079, 4.138, 17.228], [8.302, 6.214, 17.247], [8.304, 2.06, 17.245], [4.148, 6.214, 17.245], [4.15, 2.059, 17.247], [2.076, 6.218, 18.617], [2.075, 2.062, 18.617], [6.227, 6.216, 18.617], [6.231, 2.063, 18.616], [8.312, 8.292, 18.616], [8.312, 4.136, 18.617], [4.157, 8.29, 18.617], [4.159, 4.138, 18.616], [4.153, 6.213, 20.008], [4.154, 2.06, 20.007], [8.307, 6.214, 20.007], [8.308, 2.059, 20.008], [6.231, 4.14, 19.99], [6.231, 8.294, 19.989], [2.078, 4.14, 19.989], [2.076, 8.294, 19.99]]}, "structure_relaxed_in_r2scan": {"lattice_angstrom": [[8.308, 0.0, 0.0], [0.0, 8.308, 0.0], [-2.072, 2.063, 37.211]], "species": ["Ni", "Ni", "Ni", "Ni", "Ni", "Ni", "Ni", "Ni", "V", "V", "V", "V", "Ga", "Ga", "Ga", "Ga", "Ni", "Ni", "Ni", "Ni", "Ni", "Ni", "Ni", "Ni", "As", "As", "As", "As", "In", "In", "In", "In", "As", "As", "As", "As", "Ga", "Ga", "Ga", "Ga", "As", "As", "As", "As", "In", "In", "In", "In", "As", "As", "As", "As", "Ga", "Ga", "Ga", "Ga", "As", "As", "As", "As", "In", "In", "In", "In", "As", "As", "As", "As", "Ga", "Ga", "Ga", "Ga", "As", "As", "As", "As", "In", "In", "In", "In", "As", "As", "As", "As", "Ga", "Ga", "Ga", "Ga", "As", "As", "As", "As", "Ni", "Ni", "Ni", "Ni", "Ni", "Ni", "Ni", "Ni", "Ga", "Ga", "Ga", "Ga", "V", "V", "V", "V", "Ni", "Ni", "Ni", "Ni", "Ni", "Ni", "Ni", "Ni", "Ga", "Ga", "Ga", "Ga", "V", "V", "V", "V", "Ni", "Ni", "Ni", "Ni", "Ni", "Ni", "Ni", "Ni", "Ga", "Ga", "Ga", "Ga", "V", "V", "V", "V"], "cartesian_positions_angstrom": [[4.143, 4.152, -15.853], [4.145, 8.307, -15.853], [8.298, 4.152, -15.853], [8.299, 8.305, -15.853], [2.077, 2.075, -15.874], [6.23, 6.229, -15.874], [2.074, 6.228, -15.873], [6.23, 2.074, -15.873], [2.068, 4.151, -14.5], [6.222, 4.152, -14.501], [2.069, 8.306, -14.5], [6.223, 8.305, -14.5], [4.153, 6.229, -14.481], [0.0, 2.075, -14.481], [4.152, 2.075, -14.48], [8.304, 6.229, -14.479], [4.144, 8.307, -13.235], [8.298, 8.307, -13.235], [4.143, 4.153, -13.235], [8.297, 4.153, -13.235], [6.233, 2.075, -13.188], [2.077, 6.229, -13.187], [6.231, 6.229, -13.181], [2.078, 2.075, -13.181], [2.064, 8.305, -11.944], [6.216, 4.151, -11.944], [2.062, 4.154, -11.944], [6.218, -0.0, -11.944], [6.238, 6.23, -10.268], [2.084, 2.076, -10.268], [2.084, 6.23, -10.265], [6.238, 2.076, -10.265], [4.16, 6.232, -8.664], [4.158, 2.078, -8.664], [8.314, 2.078, -8.664], [8.313, 6.232, -8.664], [0.002, 0.001, -7.296], [8.311, 4.155, -7.296], [4.156, 0.001, -7.296], [4.156, 4.155, -7.296], [6.233, 8.308, -5.926], [6.233, 4.154, -5.926], [2.079, -0.0, -5.926], [2.079, 4.154, -5.926], [6.231, 6.231, -4.323], [6.231, 2.077, -4.323], [2.077, 6.231, -4.323], [2.077, 2.077, -4.323], [0.0, 6.231, -2.726], [8.308, 2.077, -2.726], [4.154, 6.231, -2.726], [4.154, 2.077, -2.726], [0.0, 0.0, -1.363], [8.308, 4.154, -1.363], [4.154, 0.0, -1.363], [4.154, 4.154, -1.363], [6.231, 8.308, 0.0], [6.231, 4.154, 0.0], [2.077, 0.0, 0.0], [2.077, 4.154, 0.0], [6.231, 6.231, 1.597], [6.231, 2.077, 1.597], [2.077, 6.231, 1.597], [2.077, 2.077, 1.597], [0.0, 6.231, 3.195], [8.308, 2.077, 3.195], [4.154, 6.231, 3.195], [4.154, 2.077, 3.195], [0.0, 0.0, 4.557], [8.308, 4.154, 4.557], [4.154, 0.0, 4.557], [4.154, 4.154, 4.557], [6.231, 8.304, 5.927], [6.231, 4.15, 5.927], [2.077, -0.004, 5.927], [2.077, 4.15, 5.927], [6.231, 6.226, 7.535], [2.077, 6.226, 7.535], [6.231, 2.072, 7.535], [2.076, 2.072, 7.535], [4.154, 6.22, 9.136], [8.308, 6.22, 9.135], [4.154, 2.066, 9.135], [8.308, 2.066, 9.136], [4.154, 8.297, 10.491], [4.155, 4.142, 10.491], [0.0, 4.142, 10.491], [8.309, 8.296, 10.491], [6.232, 4.14, 11.916], [2.078, 4.142, 11.916], [2.078, 8.296, 11.916], [6.231, 8.294, 11.916], [8.309, 8.294, 13.127], [8.309, 4.136, 13.128], [4.155, 4.139, 13.128], [4.155, 8.29, 13.129], [2.074, 6.218, 13.214], [6.229, 2.063, 13.214], [6.227, 6.217, 13.214], [2.074, 2.064, 13.214], [8.305, 6.215, 14.449], [4.152, 2.06, 14.449], [4.151, 6.214, 14.453], [8.306, 2.06, 14.453], [2.078, 4.14, 14.477], [6.232, 4.139, 14.477], [2.077, 8.294, 14.477], [6.231, 8.293, 14.477], [4.156, 8.292, 15.839], [0.001, 8.288, 15.839], [0.002, 4.139, 15.839], [4.156, 4.134, 15.839], [6.229, 6.217, 15.83], [2.076, 2.064, 15.83], [2.071, 6.218, 15.83], [6.227, 2.063, 15.83], [6.232, 8.293, 17.221], [6.233, 4.139, 17.22], [2.078, 8.294, 17.22], [2.079, 4.14, 17.221], [8.306, 6.215, 17.212], [8.307, 2.06, 17.212], [4.152, 6.214, 17.212], [4.153, 2.06, 17.212], [2.074, 6.217, 18.594], [2.073, 2.062, 18.594], [6.225, 6.216, 18.594], [6.23, 2.062, 18.594], [8.311, 8.292, 18.595], [8.311, 4.136, 18.594], [4.156, 8.289, 18.594], [4.158, 4.138, 18.595], [4.15, 6.214, 19.968], [4.152, 2.06, 19.966], [8.304, 6.215, 19.966], [8.306, 2.06, 19.968], [6.233, 4.138, 19.974], [6.232, 8.292, 19.974], [2.079, 4.138, 19.974], [2.078, 8.293, 19.974]]}}], "notes_on_the_results": {"notes": ["at electron barriers under 0.17 eV the Fermi level is inside r²SCAN's own conduction band, whose electrons may hold the barrier up", "the search could add or remove atoms at the chemical potentials given, as if from a reservoir, and the interface energy includes what that gained; had the two crystals been their only source, with pure elements left over or the alloy's proportions shifted, the same cells would give 0.89 J/m², or less if those elements reacted in turn", "along (001) this ordered alloy is a stack of pure planes, and the search tried only three of each face's four endings, so which parent compound's layer meets the contact, and a surplus of up to a plane, may come from that limit or from only a slight preference", "the calculated gap is 0.2 to 0.4 eV narrower than the measured one"]}, "run_times": ["structure search with the learned potential PET-MAD, 3 runs (140 to 176 atoms): 554 to 724 s each on 16 vCPUs (AMD EPYC).", "r²SCAN relaxation in our DFT code (140 atoms): 212 s on 16 vCPUs (AMD EPYC).", "r²SCAN single point in our DFT code (140 atoms): 3,108 s on 16 vCPUs (AMD EPYC)."]}